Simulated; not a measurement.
{"formula": "Sr5Si3H", "space_group": "I4/mcm", "property": "electric field gradients and quadrupole couplings", "method": {"name": "r²SCAN", "program": "dft", "known_error": "In our tests on 74 crystals, none a known magnet or with a U, 83 quadrupole couplings lay typically 10% from the measured ones, but small ones can be far off, and in four salts with nearly degenerate d orbitals Fe's Mössbauer splittings were mostly 1.6 to 3 times too large."}, "notes": ["The gradients are for atoms at rest. Vzz is the tensor's principal value of largest size. A coupling is the size of eQVzz/h, for the isotope's tabulated quadrupole moment Q (Stone, IAEA, INDC(NDS)-0833, 2021). A site's number counts its element's sites in the structure's order.", "The gradients are those of the magnetic state, whose order, uneven filling of the orbitals or slight distortion can give a site a gradient or an asymmetry that the structure's symmetry forbids. Where it makes a site's atoms differ, the largest is given. An NQR line leaves out the hyperfine field of that order, which would split it.", "Our tests had no ²H."], "caution": "Some of these results are doubtful; see the notes after them.", "structure": {"cell": {"a": 8.092, "c": 15.639}, "sites": [["Sr", "4c", 0, 0, 0], ["Sr", "16l", 0.17, 0.67, 0.1497], ["Si", "4a", 0, 0, 0.25], ["Si", "8h", 0.3953, 0.8953, 0], ["H", "4b", 0, 0.5, 0.25]], "relaxed_in": "r²SCAN", "starting_structure": "a guess, made by putting other elements into another crystal's structure, and relaxing or resizing it with learned potentials"}, "values": {"sites": {"Sr1": {"Vzz_1e21_V_per_m2": 5.11, "asymmetry": 0.0, "isotope": "87Sr", "quadrupole_coupling_size_MHz": 37.7, "highest_NQR_line_MHz": 6.28}, "Sr2": {"Vzz_1e21_V_per_m2": -1.86, "asymmetry": 0.72, "isotope": "87Sr", "quadrupole_coupling_size_MHz": 13.7, "highest_NQR_line_MHz": 2.18}, "Si1": {"Vzz_1e21_V_per_m2": 2.31, "asymmetry": 0.0}, "Si2": {"Vzz_1e21_V_per_m2": -1.91, "asymmetry": 0.22}, "H": {"Vzz_1e21_V_per_m2": 0.07, "asymmetry": 0.0, "Vzz_axis": "along c", "isotope": "2H", "quadrupole_coupling_size_MHz": 0.0046, "highest_NQR_line_MHz": 0.0034}}}, "ground_state": {"method": "r²SCAN", "program": "dft", "energy_above_hull_meV_per_atom": 2, "magnetic_order": "ferromagnetic", "kind_of_order_is_decided_in_this_method": false}, "notes_on_the_results": {"notes": ["At Sr1, Sr2, Si1 and Si2, a coarser mesh of k-points may change the gradient by up to a quarter, or by 0.04 × 10²¹ V/m² where it is small.", "The remaining notes are on the crystal's structure and ground state.", "The magnetic order is undecided, since a rougher run with opposed spins, which are slight within the atomic spheres, ended near or below parallel spins and wasn't followed up. DFT often gives a metal weak moments that the real one lacks, so this one's may not be real."]}, "run_times": {"this_property": ["r²SCAN single point with electric field gradients, 2 runs (18 atoms, spin-polarised): 31 s (200 k-points) and 45 s (392 k-points) on 16 vCPUs (Intel Xeon)."]}}